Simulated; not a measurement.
{"formula": "LaMg6Si2", "space_group": "P4/mmm", "property": "plasma frequency and Fermi velocity", "method": {"name": "r²SCAN", "program": "The DFT code and BoltzTraP2 26.3.1", "known_error": "In our tests on 28 metals, its plasma frequencies missed the measured ones by 13% in the median and were mostly too high, most of all in the magnets Fe and FeSn, at 1.7 and 2.6 times the measured."}, "notes": ["BoltzTraP2 interpolated the bands from 252 irreducible k-points. The sums over the Fermi surface are at 300 K, without spin–orbit coupling. The plasma frequency is Drude's, unscreened. All electrons are taken to have one mean free path λ, which isn't calculated. Correlations that make electrons heavier are left out."], "values": {"plasma_frequency_eV": 3.62, "rms_fermi_velocity_1e5_m_per_s": 6.44, "resistivity_times_mean_free_path_1e-16_ohm_m2": 26.6, "lowest_plasma_frequency_eV": 3.57, "highest_plasma_frequency_eV": 3.72, "resistivity_times_mean_free_path_along_best_axis_1e-16_ohm_m2": 24.0, "resistivity_times_mean_free_path_along_worst_axis_1e-16_ohm_m2": 28.0}, "structure": {"cell": {"a": 4.352, "c": 10.446}, "sites": [["La", "1a", 0, 0, 0], ["Mg", "1b", 0, 0, 0.5], ["Mg", "1d", 0.5, 0.5, 0.5], ["Mg", "4i", 0, 0.5, 0.2741], ["Si", "2h", 0.5, 0.5, 0.1141]], "relaxed_in": "r²SCAN", "starting_structure": "a calculated one from the Alexandria database"}, "ground_state": {"method": "r²SCAN", "program": "dft", "energy_above_hull_meV_per_atom": 16, "magnetic_order": "none"}, "notes_on_the_results": {"notes": ["The plasma frequency is 3.57 eV in the ab plane and 3.72 along c, with a root mean square of 3.62. On their own k-mesh, these sums have 0.27 states per eV and atom at the Fermi level.", "The resistivity times λ is 28.0 × 10⁻¹⁶ Ω m² in the ab plane and 24.0 along c, with a harmonic mean of 26.6."]}, "run_times": {"this_property": ["r²SCAN single point with band energies (9 atoms, 256 k-points, bands at 50 k-points): 13 s on 4 vCPUs (AMD EPYC).", "r²SCAN single point with band energies, 4 runs (9 atoms, 256 k-points): from 7 s (bands at 115 k-points) to 10 s (bands at 320 k-points) on 16 vCPUs (AMD EPYC), summing to 35 s.", "BoltzTraP2, band interpolation and Boltzmann transport, 3 runs (9 atoms, 6 bands): from 6 s (50 irreducible k-points) to 10 s (115 irreducible k-points) on 4 vCPUs (AMD EPYC), summing to 24 s.", "Together these used 12 vCPU-minutes."]}}